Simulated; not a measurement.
{"formula": "Ba6RhPdIn", "space_group": "P312", "property": "optical response and colour of a metal", "method": {"name": "r²SCAN", "program": "dft", "known_error": "In our tests on 21 metals, its reflectance near 633 nm missed the measured one by 4 percentage points in the median, but by 19 to 28 in copper, TiN and AuAl₂, and in an earlier test by 38 in VN."}, "notes": ["The spectrum is that of independent particles, without local fields or spin–orbit coupling. The free electrons' damping isn't calculated, but taken as 0.1 eV. The transitions between bands are smeared by 0.1 eV, and their lifetimes, which would smooth peaks and dips, are left out.", "A reflectance is a flat surface's at normal incidence, and the colour is that of its mirror reflection in daylight. They and ε are means over polarisations. The film is free-standing and has that mean ε, and the sunlight is AM1.5G. The sphere is far smaller than the wavelength, and a value for a range is a mean over photon energy. The dip is the lowest clear local minimum from 390 to 750 nm, and its place is only rough.", "The lowest plasmon is taken as the first energy at which ε₁ rises through zero with an ε₂ under 2, or under 5 if that zero is sharp. The strongest peak of energy loss can lie far higher. Over 8 eV ε₁ often grazes zero, so the plasmon can be many eV wide, and another zero could have counted. Its energy hasn't been tested against measurement."], "values": {"unscreened_plasma_energy_of_free_electrons_eV": 1.47, "polarisation_of_plasmon_and_onset": "none, as they are those of the mean ε", "lowest_plasmon_eV": 8.17, "interband_onset_eV": null, "reflectance_percent": {"450 nm": 36, "550 nm": 42, "633 nm": 49, "650 nm": 50}, "permittivity_at_633_nm": {"ε1": -2.7, "ε2": 9.9}, "dip_in_reflectance": {"wavelength_nm": 440, "reflectance_percent": 36}, "interband_ε2": {"0.5 eV": 44, "0.75 eV": 35, "1 eV": 19, "1.25 eV": 15, "1.5 eV": 13, "2 eV": 9.3, "3 eV": 6.2, "5 eV": 2.8}, "plasmonic_quality_−ε1/ε2_at_633_nm": 0.28, "colour_CIELAB": {"L*": 72, "a*": 2, "b*": 7, "C*": 7}, "sunlight_absorbed_by_an_opaque_piece_percent": 52, "daylight_through_a_10_nm_film_percent": 47, "width_of_hyperbolic_range_eV": 0.0, "absorption_of_a_small_sphere_in_water_um2_per_um3": {"400 to 700 nm": 32, "700 to 1350 nm": 9.6}, "mean_interband_ε2_from_800_to_2500_nm": 23}, "structure": {"cell": {"a": 8.063, "c": 7.736}, "sites": [["Ba", "6l", 0.0212, 0.3231, 0.7729], ["Rh", "1a", 0, 0, 0], ["Pd", "1c", "1/3", "2/3", 0], ["In", "1f", "2/3", "1/3", 0.5]], "relaxed_in": "r²SCAN", "starting_structure": "a calculated one from the Alexandria database"}, "ground_state": {"method": "r²SCAN", "program": "dft", "energy_above_hull_meV_per_atom": 58, "magnetic_order": "none"}, "notes_on_the_results": {"notes": ["The free electrons' plasma energy is 1.47 eV (1.4 across c and 1.5 along c). The mean ε₁ first rises through zero at 0.15 eV, but with an ε₂ of 90 that is too damped to count as a plasmon. The lowest zero that is sharp, or has little loss, is the plasmon at 8.17 eV. By axis, the lowest plasmons are: none under 8 eV (a zero at 0.14 eV is too damped) across c and 7.92 eV (a zero at 0.16 eV is too damped) along c.", "Up to 8 eV, the mean ε₂ of the transitions between bands has a local peak of 3.0 at 5.4 eV. It is already over 1 at 0.3 eV, the lowest energy that is looked at, so no onset is given. A clear window, in which it stays under 1 just above the plasmon, is looked for only where the plasmon lies under 5 eV.", "At 633 nm, by axis, ε is −1.5 + 10i across c and −5.3 + 9.0i along c. Depending on the polarisation, it reflects 46% across c and 56% along c, a contrast of 10 points.", "Between 0.5 and 5 eV, a small sphere of it in water absorbs with its most prominent peak at 4.16 eV, where its cross-section for each volume is 97 μm² per μm³ and ε is −1.6 + 2.8i for the polarisation that absorbs most. The sphere's plasmon needs ε₁ near −3.5 and a small ε₂.", "From 2.71 eV to 3.12 eV, ε₁ is negative for one polarisation and positive for another, and that is the widest of several such stretches. But to count as hyperbolic it has to be larger in size than ε₂ in both, and no such range is 0.05 eV wide. Within that stretch it comes nearest at 2.92 eV, where ε is −1.4 + 6.5i across c and 0.86 + 5.3i along c."]}, "run_times": {"this_property": ["r²SCAN single point with independent-particle optics (9 atoms, 150 k-points, 207 bands, k·p interpolation between the k-points): 2.9 min on 4 vCPUs (AMD EPYC)."]}}